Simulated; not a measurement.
{"formula": "Y3RuZn", "space_group": "Fmmm", "property": "plasma frequency and Fermi velocity", "method": {"name": "r²SCAN", "program": "The DFT code and BoltzTraP2 26.3.1", "known_error": "In our tests on 28 metals, its plasma frequencies missed the measured ones by 13% in the median and were mostly too high, most of all in the magnets Fe and FeSn, at 1.7 and 2.6 times the measured."}, "notes": ["BoltzTraP2 interpolated the bands from 1045 irreducible k-points. The sums over the Fermi surface are at 300 K, without spin–orbit coupling. The plasma frequency is Drude's, unscreened. All electrons are taken to have one mean free path λ, which isn't calculated. Correlations that make electrons heavier are left out."], "structure": {"cell": {"a": 6.388, "b": 9.487, "c": 15.711}, "sites": [["Y", "8i", 0, 0, 0.1964], ["Y", "16m", 0, 0.1863, 0.3946], ["Ru", "8f", 0.25, 0.25, 0.25], ["Zn", "8g", 0.1906, 0, 0]], "relaxed_in": "r²SCAN", "starting_structure": "a calculated one from the Alexandria database"}, "values": {"plasma_frequency_eV": 3.04, "rms_fermi_velocity_1e5_m_per_s": 3.37, "resistivity_times_mean_free_path_1e-16_ohm_m2": 19.4, "lowest_plasma_frequency_eV": 2.67, "highest_plasma_frequency_eV": 3.37, "resistivity_times_mean_free_path_along_best_axis_1e-16_ohm_m2": 17.0, "resistivity_times_mean_free_path_along_worst_axis_1e-16_ohm_m2": 23.2}, "ground_state": {"method": "r²SCAN", "program": "dft", "energy_above_hull_meV_per_atom": 31, "magnetic_order": "none"}, "notes_on_the_results": {"notes": ["The plasma frequency is 3.37 eV along a, 3.04 along c and 2.67 along b, with a root mean square of 3.04. On their own k-mesh, these sums have 0.74 states per eV and atom at the Fermi level.", "The resistivity times λ is 17.0 × 10⁻¹⁶ Ω m² along a, 19.0 along c and 23.2 along b, with a harmonic mean of 19.4."]}, "run_times": {"this_property": ["r²SCAN single point with band energies, 7 runs (10 atoms, 192 k-points): from 8 s (bands at 66 k-points) to 35 s (bands at 1,045 k-points) on 16 vCPUs (AMD EPYC), summing to 2.4 min.", "BoltzTraP2, band interpolation and Boltzmann transport, 4 runs (10 atoms, 6 bands): from 3 s (66 irreducible k-points) to 10 s (1,045 irreducible k-points) on 4 vCPUs (AMD EPYC), summing to 21 s.", "Together these used 39 vCPU-minutes."]}}